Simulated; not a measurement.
{"formula": "CaAl12O19", "space_group": "P6_3mc", "property": "Raman spectrum", "method": {"name": "harmonic modes at Γ, from force constants, Born charges and Raman tensors by perturbation theory in r²SCAN, with Placzek's formula for a powder's areas at 532 nm and 300 K, off resonance", "program": "The DFT code for the Raman tensors for the vibrations, the Born charges and the permittivity for the crystal's structure, with our own scripts for the modes, their symmetries and their areas", "known_error": "In our tests on 40 insulators, half of 110 measured Raman lines were met within 1.4%, and nine in ten within 7%; the line of largest area was the one that is measured strongest in 8 of 10 crystals (whose spectra we took from memory), and no efficiency was set against a measured one."}, "notes": ["Strongest means of largest area. Widths aren't calculated, and a narrow line may stand taller.", "Only a few kinds of bond are examined in naming a mode's motion, so it may also stretch others.", "Stability away from Γ wasn't calculated.", "The remaining notes are on the crystal's structure and ground state.", "The gap in r²SCAN is typically 20 to 30% too narrow, by our tests."], "caution": "Some of these results are doubtful; see the notes after them.", "structure": {"cell": {"a": 5.557, "c": 21.905}, "sites": [["Ca", "2b", "1/3", "2/3", 0.0007], ["Al", "2a", 0, 0, 0.0143], ["Al", "2a", 0, 0, 0.2553], ["Al", "2b", "1/3", "2/3", 0.2832], ["Al", "2b", "1/3", "2/3", 0.4466], ["Al", "2b", "1/3", "2/3", 0.5644], ["Al", "2b", "1/3", "2/3", 0.7271], ["Al", "6c", 0.1677, 0.8323, 0.8645], ["Al", "6c", 0.1693, 0.8307, 0.1463], ["O", "2a", 0, 0, 0.1048], ["O", "2a", 0, 0, 0.4027], ["O", "2b", "1/3", "2/3", 0.2005], ["O", "2b", "1/3", "2/3", 0.8097], ["O", "6c", 0.1547, 0.8453, 0.7026], ["O", "6c", 0.1556, 0.8444, 0.3067], ["O", "6c", 0.1811, 0.8189, 0.5059], ["O", "6c", 0.4965, 0.5035, 0.9047], ["O", "6c", 0.497, 0.503, 0.1064]], "relaxed_in": "r²SCAN", "starting_structure": "a calculated one from the Alexandria database"}, "values": {"lines_allowed_by_symmetry": 87, "strongest_line_cm-1": 114, "strongest_line_percent_of_area": 16, "strongest_line_efficiency_1e-9_per_cm_per_sr": 6.0, "total_efficiency_1e-9_per_cm_per_sr": 37, "lines": [{"frequency_cm-1": 68, "symmetry": "E2", "area_percent_of_strongest": 4, "kinetic_energy_and_motion": "Al 43%, O 42%"}, {"frequency_cm-1": 79, "symmetry": "E2", "area_percent_of_strongest": 18, "kinetic_energy_and_motion": "Ca 62%, Al 22%, O 16%"}, {"frequency_cm-1": 84, "symmetry": "E1", "area_percent_of_strongest": 21, "kinetic_energy_and_motion": "Ca 88%"}, {"frequency_cm-1": 102, "symmetry": "E2", "area_percent_of_strongest": "<1", "kinetic_energy_and_motion": "O 45%, Al 38%, Ca 18%"}, {"frequency_cm-1": 114, "symmetry": "A1", "area_percent_of_strongest": 100, "kinetic_energy_and_motion": "Ca 73%, Al 23%"}, {"frequency_cm-1": 134, "symmetry": "E1", "area_percent_of_strongest": 17, "kinetic_energy_and_motion": "O 50%, Al 49%"}, {"frequency_cm-1": 184, "symmetry": "A1", "area_percent_of_strongest": 43, "kinetic_energy_and_motion": "Al 62%, O 21%, Ca 17%"}, {"frequency_cm-1": 185, "symmetry": "E1", "area_percent_of_strongest": 4, "kinetic_energy_and_motion": "O 56%, Al 44%"}, {"frequency_cm-1": 207, "symmetry": "E2", "area_percent_of_strongest": 11, "kinetic_energy_and_motion": "O 75%, Al 24%"}, {"frequency_cm-1": 223, "symmetry": "E2", "area_percent_of_strongest": "<1", "kinetic_energy_and_motion": "O 51%, Al 49%"}, {"frequency_cm-1": 234, "symmetry": "E1", "area_percent_of_strongest": "<1", "kinetic_energy_and_motion": "O 69%, Al 30%"}, {"frequency_cm-1": 273, "symmetry": "E2", "area_percent_of_strongest": "<1", "kinetic_energy_and_motion": "Al 63%, O 36%"}, {"frequency_cm-1": 276, "symmetry": "E1", "area_percent_of_strongest": "<1", "kinetic_energy_and_motion": "O 57%, Al 43%"}, {"frequency_cm-1": 279, "symmetry": "A1", "area_percent_of_strongest": 14, "kinetic_energy_and_motion": "Al 58%, O 42%"}, {"frequency_cm-1": 284, "symmetry": "E2", "area_percent_of_strongest": "<1", "kinetic_energy_and_motion": "O 53%, Al 47%"}, {"frequency_cm-1": 288, "symmetry": "E1", "area_percent_of_strongest": 2, "kinetic_energy_and_motion": "Al 70%, O 30%"}, {"frequency_cm-1": 319, "symmetry": "E2", "area_percent_of_strongest": "<1", "kinetic_energy_and_motion": "Al 65%, O 35%"}, {"frequency_cm-1": 322, "symmetry": "A1", "area_percent_of_strongest": 3, "kinetic_energy_and_motion": "Al 64%, O 35%"}, {"frequency_cm-1": 322, "symmetry": "E1", "area_percent_of_strongest": 3, "kinetic_energy_and_motion": "Al 78%, O 22%"}, {"frequency_cm-1": 325, "symmetry": "E2", "area_percent_of_strongest": "<1", "kinetic_energy_and_motion": "Al 67%, O 33%"}, {"frequency_cm-1": 326, "symmetry": "A1", "area_percent_of_strongest": 18, "kinetic_energy_and_motion": "Al 59%, O 41%"}, {"frequency_cm-1": 330, "symmetry": "E1", "area_percent_of_strongest": 2, "kinetic_energy_and_motion": "Al 51%, O 49%"}, {"frequency_cm-1": 335, "symmetry": "E1", "area_percent_of_strongest": 2, "kinetic_energy_and_motion": "O 57%, Al 43%"}, {"frequency_cm-1": 338, "symmetry": "E2", "area_percent_of_strongest": "<1", "kinetic_energy_and_motion": "Al 51%, O 49%"}, {"frequency_cm-1": 344, "symmetry": "E1", "area_percent_of_strongest": 8, "kinetic_energy_and_motion": "Al 64%, O 36%"}, {"frequency_cm-1": 348, "symmetry": "E2", "area_percent_of_strongest": 10, "kinetic_energy_and_motion": "O 74%, Al 26%"}, {"frequency_cm-1": 349, "symmetry": "E1", "area_percent_of_strongest": 10, "kinetic_energy_and_motion": "O 73%, Al 27%"}, {"frequency_cm-1": 349, "symmetry": "A1", "area_percent_of_strongest": "<1", "kinetic_energy_and_motion": "Al 69%, O 31%"}, {"frequency_cm-1": 357, "symmetry": "E2", "area_percent_of_strongest": "<1", "kinetic_energy_and_motion": "Al 55%, O 45%"}, {"frequency_cm-1": 374, "symmetry": "E1", "area_percent_of_strongest": "<1", "kinetic_energy_and_motion": "O 73%, Al 27%"}, {"frequency_cm-1": 379, "symmetry": "E2", "area_percent_of_strongest": "<1", "kinetic_energy_and_motion": "O 75%, Al 25%"}, {"frequency_cm-1": 391, "symmetry": "E1", "area_percent_of_strongest": "<1", "kinetic_energy_and_motion": "Al 61%, O 39%"}, {"frequency_cm-1": 395, "symmetry": "E2", "area_percent_of_strongest": 2, "kinetic_energy_and_motion": "Al 54%, O 46%"}, {"frequency_cm-1": 435, "symmetry": "E2", "area_percent_of_strongest": "<1", "kinetic_energy_and_motion": "Al 64%, O 36%"}, {"frequency_cm-1": 437, "symmetry": "A1", "area_percent_of_strongest": 10, "kinetic_energy_and_motion": "O 59%, Al 41%"}, {"frequency_cm-1": 440, "symmetry": "E1", "area_percent_of_strongest": 8, "kinetic_energy_and_motion": "O 83%, Al 17%"}, {"frequency_cm-1": 442, "symmetry": "E2", "area_percent_of_strongest": 2, "kinetic_energy_and_motion": "O 84%, Al 15%"}, {"frequency_cm-1": 452, "symmetry": "A1", "area_percent_of_strongest": 4, "kinetic_energy_and_motion": "O 58%, Al 42%"}, {"frequency_cm-1": 456, "symmetry": "E1", "area_percent_of_strongest": "<1", "kinetic_energy_and_motion": "O 67%, Al 30%"}, {"frequency_cm-1": 456, "symmetry": "E2", "area_percent_of_strongest": 24, "kinetic_energy_and_motion": "O 69%, Al 28%"}, {"frequency_cm-1": 461, "symmetry": "E1", "area_percent_of_strongest": 7, "kinetic_energy_and_motion": "O 63%, Al 37%"}, {"frequency_cm-1": 467, "symmetry": "E1", "area_percent_of_strongest": "<1", "kinetic_energy_and_motion": "O 55%, Al 45%"}, {"frequency_cm-1": 476, "symmetry": "A1", "area_percent_of_strongest": 1, "kinetic_energy_and_motion": "O 85%, Al 15%"}, {"frequency_cm-1": 490, "symmetry": "E2", "area_percent_of_strongest": 28, "kinetic_energy_and_motion": "O 66%, Al 34%"}, {"frequency_cm-1": 507, "symmetry": "A1", "area_percent_of_strongest": 2, "kinetic_energy_and_motion": "O 52%, Al 47%"}, {"frequency_cm-1": 516, "symmetry": "E2", "area_percent_of_strongest": "<1", "kinetic_energy_and_motion": "O 74%, Al 26%; stretches Al–O"}, {"frequency_cm-1": 525, "symmetry": "E1", "area_percent_of_strongest": 2, "kinetic_energy_and_motion": "O 71%, Al 29%"}, {"frequency_cm-1": 530, "symmetry": "E2", "area_percent_of_strongest": 2, "kinetic_energy_and_motion": "O 55%, Al 45%"}, {"frequency_cm-1": 531, "symmetry": "E1", "area_percent_of_strongest": "<1", "kinetic_energy_and_motion": "O 50%, Al 50%; stretches Al–O"}, {"frequency_cm-1": 539, "symmetry": "A1", "area_percent_of_strongest": 7, "kinetic_energy_and_motion": "Al 59%, O 41%"}, {"frequency_cm-1": 555, "symmetry": "E1", "area_percent_of_strongest": "<1", "kinetic_energy_and_motion": "O 73%, Al 27%"}, {"frequency_cm-1": 556, "symmetry": "E2", "area_percent_of_strongest": "<1", "kinetic_energy_and_motion": "O 71%, Al 29%"}, {"frequency_cm-1": 576, "symmetry": "A1", "area_percent_of_strongest": 2, "kinetic_energy_and_motion": "Al 53%, O 47%; stretches Al–O"}, {"frequency_cm-1": 583, "symmetry": "E1", "area_percent_of_strongest": 3, "kinetic_energy_and_motion": "O 65%, Al 35%; stretches Al–O"}, {"frequency_cm-1": 584, "symmetry": "E2", "area_percent_of_strongest": "<1", "kinetic_energy_and_motion": "O 64%, Al 36%; stretches Al–O"}, {"frequency_cm-1": 586, "symmetry": "A1", "area_percent_of_strongest": "<1", "kinetic_energy_and_motion": "O 71%, Al 28%; stretches Al–O"}, {"frequency_cm-1": 610, "symmetry": "E2", "area_percent_of_strongest": 1, "kinetic_energy_and_motion": "Al 52%, O 48%"}, {"frequency_cm-1": 612, "symmetry": "E1", "area_percent_of_strongest": "<1", "kinetic_energy_and_motion": "Al 53%, O 47%"}, {"frequency_cm-1": 621, "symmetry": "E1", "area_percent_of_strongest": "<1", "kinetic_energy_and_motion": "O 64%, Al 36%"}, {"frequency_cm-1": 625, "symmetry": "E2", "area_percent_of_strongest": 6, "kinetic_energy_and_motion": "O 60%, Al 40%"}, {"frequency_cm-1": 629, "symmetry": "E2", "area_percent_of_strongest": 4, "kinetic_energy_and_motion": "O 66%, Al 34%; stretches Al–O"}, {"frequency_cm-1": 629, "symmetry": "E1", "area_percent_of_strongest": 2, "kinetic_energy_and_motion": "O 67%, Al 33%; stretches Al–O"}, {"frequency_cm-1": 648, "symmetry": "A1", "area_percent_of_strongest": 9, "kinetic_energy_and_motion": "O 86%"}, {"frequency_cm-1": 669, "symmetry": "A1", "area_percent_of_strongest": 1, "kinetic_energy_and_motion": "Al 71%, O 29%; stretches Al–O"}, {"frequency_cm-1": 681, "symmetry": "E1", "area_percent_of_strongest": 4, "kinetic_energy_and_motion": "O 74%, Al 26%; stretches Al–O"}, {"frequency_cm-1": 681, "symmetry": "E2", "area_percent_of_strongest": 12, "kinetic_energy_and_motion": "O 75%, Al 25%; stretches Al–O"}, {"frequency_cm-1": 683, "symmetry": "A1", "area_percent_of_strongest": 1, "kinetic_energy_and_motion": "O 61%, Al 39%; stretches Al–O"}, {"frequency_cm-1": 690, "symmetry": "E1", "area_percent_of_strongest": "<1", "kinetic_energy_and_motion": "O 75%, Al 25%; stretches Al–O"}, {"frequency_cm-1": 690, "symmetry": "E2", "area_percent_of_strongest": "<1", "kinetic_energy_and_motion": "O 74%, Al 26%; stretches Al–O"}, {"frequency_cm-1": 696, "symmetry": "E2", "area_percent_of_strongest": 3, "kinetic_energy_and_motion": "O 78%, Al 22%; stretches Al–O"}, {"frequency_cm-1": 697, "symmetry": "E1", "area_percent_of_strongest": "<1", "kinetic_energy_and_motion": "O 77%, Al 22%; stretches Al–O"}, {"frequency_cm-1": 706, "symmetry": "E2", "area_percent_of_strongest": 4, "kinetic_energy_and_motion": "O 77%, Al 23%; stretches Al–O"}, {"frequency_cm-1": 706, "symmetry": "E1", "area_percent_of_strongest": "<1", "kinetic_energy_and_motion": "O 76%, Al 24%; stretches Al–O"}, {"frequency_cm-1": 708, "symmetry": "A1", "area_percent_of_strongest": 1, "kinetic_energy_and_motion": "Al 88%; stretches Al–O"}, {"frequency_cm-1": 737, "symmetry": "E2", "area_percent_of_strongest": "<1", "kinetic_energy_and_motion": "O 84%, Al 16%; stretches Al–O"}, {"frequency_cm-1": 740, "symmetry": "E1", "area_percent_of_strongest": "<1", "kinetic_energy_and_motion": "O 80%, Al 20%; stretches Al–O"}, {"frequency_cm-1": 742, "symmetry": "E1", "area_percent_of_strongest": 4, "kinetic_energy_and_motion": "O 86%; stretches Al–O"}, {"frequency_cm-1": 746, "symmetry": "E2", "area_percent_of_strongest": "<1", "kinetic_energy_and_motion": "O 82%, Al 18%; stretches Al–O"}, {"frequency_cm-1": 755, "symmetry": "A1", "area_percent_of_strongest": 1, "kinetic_energy_and_motion": "O 68%, Al 31%; stretches Al–O"}, {"frequency_cm-1": 765, "symmetry": "A1", "area_percent_of_strongest": 19, "kinetic_energy_and_motion": "O 85%; stretches Al–O"}, {"frequency_cm-1": 776, "symmetry": "E2", "area_percent_of_strongest": 3, "kinetic_energy_and_motion": "O 62%, Al 38%; stretches Al–O"}, {"frequency_cm-1": 777, "symmetry": "E1", "area_percent_of_strongest": 1, "kinetic_energy_and_motion": "O 62%, Al 38%; stretches Al–O"}, {"frequency_cm-1": 786, "symmetry": "A1", "area_percent_of_strongest": 1, "kinetic_energy_and_motion": "O 97%; stretches Al–O"}, {"frequency_cm-1": 809, "symmetry": "A1", "area_percent_of_strongest": 17, "kinetic_energy_and_motion": "O 93%; stretches Al–O"}, {"frequency_cm-1": 832, "symmetry": "A1", "area_percent_of_strongest": 22, "kinetic_energy_and_motion": "O 93%; stretches Al–O"}, {"frequency_cm-1": 845, "symmetry": "A1", "area_percent_of_strongest": 1, "kinetic_energy_and_motion": "O 74%, Al 26%; stretches Al–O"}, {"frequency_cm-1": 876, "symmetry": "A1", "area_percent_of_strongest": 90, "kinetic_energy_and_motion": "O 69%, Al 31%; stretches Al–O"}], "optical_modes_by_where_symmetry_allows_them": {"Raman": "32E2", "Raman and infrared": "24A1 + 31E1", "neither Raman nor infrared": "7A2 + 25B1 + 7B2"}, "mean_electronic_permittivity": 3.08}, "ground_state": {"method": "r²SCAN", "program": "dft", "energy_above_hull_meV_per_atom": 2, "magnetic_order": "none"}, "notes_on_the_results": {"notes": ["The line at 876 cm⁻¹ is 90% as strong as the strongest, so a small error could make them change places.", "In the vibration at 114 cm⁻¹, with the largest move of an atom taken as 0.1 Å, the first-order changes of length include −0.01 to +0.05 Å for Al–O (1.75 to 2.01 Å long, and changing most at 1.98) and −0.10 to +0.09 Å for Ca–O (2.62 to 2.80 Å long, and changing most at 2.80).", "For the three strongest lines, the sites with at least 15% of the kinetic energy are: Ca (73%) and Al1 (20%) in the A1 line at 114 cm⁻¹; O9 (36%) and O8 (20%) in the A1 line at 876 cm⁻¹; Al1 (57%) and Ca (17%) in the A1 line at 184 cm⁻¹. An element's sites are numbered in the structure's order.", "Polar modes are given at their transverse frequencies, with only the Raman area that is scattered within about 15 cm⁻¹ of those. Their longitudinal and oblique waves scatter at other frequencies, up to 923 cm⁻¹, and are left out of the lines, the total and the shares.", "The structure was relaxed with older ones, and in this build has forces of up to 0.02 eV/Å. The vibrations, the Born charges and the permittivity have the older ones too."]}, "run_times": {"this_property": ["r²SCAN DFPT Γ-point phonons, permittivity and Born charges with their ground state (64 atoms, 32 k-points, further k-points of its own for the field's response): 2.3 min on 16 vCPUs (AMD EPYC).", "r²SCAN DFPT Raman tensors and χ⁽²⁾ with their ground state (64 atoms, 9 k-points, further k-points of its own for the field's response): 6.2 min on 16 vCPUs (Intel Xeon).", "Together these used 2.3 vCPU-hours."]}}